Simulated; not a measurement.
{"formula": "Ba3Au4Sb4", "space_group": "C2/m", "property": "plasma frequency and Fermi velocity", "method": {"name": "r²SCAN+rVV10", "program": "The DFT code and BoltzTraP2 26.3.1", "known_error": "In our tests on 28 metals, its plasma frequencies missed the measured ones by 13% in the median and were mostly too high, most of all in the magnets Fe and FeSn, at 1.7 and 2.6 times the measured."}, "notes": ["BoltzTraP2 interpolated the bands from 1412 irreducible k-points. The sums over the Fermi surface are at 300 K, without spin–orbit coupling. The plasma frequency is Drude's, unscreened. All electrons are taken to have one mean free path λ, which isn't calculated. Correlations that make electrons heavier are left out."], "values": {"plasma_frequency_eV": 2.03, "rms_fermi_velocity_1e5_m_per_s": 5.03, "resistivity_times_mean_free_path_1e-16_ohm_m2": 67.1, "lowest_plasma_frequency_eV": 1.56, "highest_plasma_frequency_eV": 2.43, "resistivity_times_mean_free_path_along_best_axis_1e-16_ohm_m2": 46.6, "resistivity_times_mean_free_path_along_worst_axis_1e-16_ohm_m2": 94.6}, "structure": {"cell": {"a": 27.88, "b": 4.76, "c": 4.861, "beta": 99.57}, "sites": [["Ba", "2a", 0, 0, 0], ["Ba", "4i", 0.3483, 0, 0.8643], ["Au", "4i", 0.0995, 0, 0.606], ["Au", "4i", 0.2525, 0, 0.194], ["Sb", "4i", 0.1977, 0, 0.6431], ["Sb", "4i", 0.4469, 0, 0.4626]], "relaxed_in": "r²SCAN+rVV10", "starting_structure": "a calculated one from the Alexandria database"}, "ground_state": {"method": "r²SCAN+rVV10", "program": "dft", "energy_above_hull_meV_per_atom": 43, "magnetic_order": "none"}, "notes_on_the_results": {"notes": ["The plasma frequency is 2.43 eV along b, 2.00 at 2° from a and 1.56 at 2° from the normal to the ab plane, with a root mean square of 2.03. On their own k-mesh, these sums have 0.18 states per eV and atom at the Fermi level.", "The resistivity times λ is 46.6 × 10⁻¹⁶ Ω m² along b, 78.9 at 20° from c and 94.6 at 20° from the normal to the bc plane, with a harmonic mean of 67.1."]}, "run_times": {"this_property": ["r²SCAN+rVV10 single point with band energies, 8 runs (11 atoms, 128 k-points): from 11 s (bands at 72 k-points) to 45 s (bands at 516 k-points) on 16 vCPUs (AMD EPYC), summing to 4.6 min.", "BoltzTraP2, band interpolation and Boltzmann transport, 4 runs (11 atoms, 4 bands): from 3 s (72 irreducible k-points) to 9 s (1,412 irreducible k-points) on 4 vCPUs (AMD EPYC), summing to 20 s.", "Together these used 75 vCPU-minutes."]}}